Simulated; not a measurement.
{"formula": "K2Na2IrO4", "space_group": "P2_1/c", "property": "effective masses", "method": {"name": "r²SCAN without spin–orbit coupling or phonons, as the bare bands' conductivity masses, averaged over each edge's carriers at 300 K", "program": "The DFT code and BoltzTraP2 26.3.1"}, "notes": ["A carrier's mass is the harmonic mean over directions.", "The distance to the next band is the least at one k-point, among the states within 0.1 eV of the edge.", "Spin–orbit coupling on its heavy atoms can change the masses markedly.", "The moments are held in their order, which a real crystal may have lost at 300 K. Another order, even of nearly the same energy, can halve or double a heavy mass.", "Values are capped at 50 mₑ. A heavier mass is only rough, and the interpolation's noise can make it far too light.", "The remaining notes are on the crystal's structure and ground state.", "With spin–orbit coupling a gap in r²SCAN is usually too narrow, so it needn't be nearer the real one than the gap without.", "The magnetic orders were compared without spin–orbit coupling, which is strong on Ir, and can change which is lowest.", "r²SCAN can choose the wrong magnetic order, or give one to a crystal that really has none."], "caution": "Some of these results are doubtful; see the notes after them.", "structure": {"cell": {"a": 5.986, "b": 11.111, "c": 9.306, "beta": 112.91}, "sites": [["K", "4e", 0.1548, 0.133, 0.2789], ["K", "4e", 0.1657, 0.6377, 0.0027], ["Na", "4e", 0.0668, 0.1081, 0.9069], ["Na", "4e", 0.4313, 0.6128, 0.405], ["Ir", "4e", 0.4862, 0.13, 0.7297], ["O", "4e", 0.2168, 0.0346, 0.7243], ["O", "4e", 0.2415, 0.7248, 0.7603], ["O", "4e", 0.2789, 0.2314, 0.5671], ["O", "4e", 0.2983, 0.5348, 0.5994]], "relaxed_in": "r²SCAN", "starting_structure": "a calculated one from the Materials Project"}, "values": {"electron_mass_mₑ": "over 50", "electron_masses_by_direction_mₑ": {"along b": "over 50", "at 6° from the normal to the ab plane": "over 50", "at 6° from a": "over 50"}, "electron_density_of_states_mass_mₑ": 21, "effective_density_of_conduction_states_at_300_K_per_cm3": 2.3e+21, "distance_to_the_next_conduction_band_of_its_spin_eV": 0.0, "hole_mass_mₑ": "over 50", "hole_masses_by_direction_mₑ": {"along b": 27, "at 17° from the normal to the bc plane": "over 50", "at 17° from c": "over 50"}, "hole_density_of_states_mass_mₑ": 24, "effective_density_of_valence_states_at_300_K_per_cm3": 3e+21, "distance_to_the_next_valence_band_of_its_spin_eV": 0.0}, "ground_state": {"method": "r²SCAN", "program": "dft", "energy_above_hull_meV_per_atom": 0, "magnetic_order": "antiferromagnetic"}, "notes_on_the_results": {"notes": ["Electrons: 100 mₑ along b, 150 at 6° from the normal to the ab plane and 420 at 6° from a, with a harmonic mean of 160. Their density-of-states mass, with all bands and valleys, is 20.6 mₑ. At the edge's own wavevector, the next band of its spin lies 0.03 eV higher. Among the states within 0.1 eV of the edge, that vertical distance falls to zero.", "Holes: 27.4 mₑ along b, 95 at 17° from the normal to the bc plane and 780 at 17° from c, with a harmonic mean of 62. Their density-of-states mass, with all bands and valleys, is 24.4 mₑ. Two bands of one spin meet at the edge, to within 5 meV.", "The gap of these bands, 1.21 eV, is well under HSE06's, 2.55, so their edges may be other states than the real ones, or have other shapes.", "The magnetic cell is twice as large as the crystal's primitive cell. That folds the bands, so the next band can be the same one, brought from another wavevector.", "The remaining notes are on the crystal's structure and ground state.", "The ground state's band edges weren't searched for again with spin–orbit coupling, so its gap with that may be too wide.", "Without a U, the gap in r²SCAN of a compound with moments on an open d shell can be several times too narrow."], "on_the_method": {"known_error": "We have no test on magnets or on bands as narrow as its electrons' and holes', whose masses depend strongly on the functional, and whose real carriers often hop as small polarons."}}, "run_times": {"this_property": ["r²SCAN single point with band energies, 7 runs (72 atoms, 40 k-points, spin-polarised): from 49 s (bands at 1 k-point) to 6.6 min (bands at 160 k-points) on 16 vCPUs (AMD EPYC), summing to 28 min.", "BoltzTraP2, band interpolation and Boltzmann transport (72 atoms, 40 bands, 20 irreducible k-points): 6 s on 4 vCPUs (AMD EPYC).", "Together these used 7.5 vCPU-hours."]}}